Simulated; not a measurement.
{"formula": "Ga2TeS2", "space_group": "I4_1md", "property": "surface energy and band edges", "of": {"face": "(1 0 1)", "terminations": ["Te, with S at 0.84 Å beneath it as cut", "Ga, with 3 S at 1.45 Å beneath it as cut"]}, "method": {"name": "r²SCAN+rVV10 on a slab", "program": "dft"}, "notes": ["The cut breaks 2.3 Ga–S (2.29 Å) and 2.3 Ga–Te (2.56 Å) bonds per nm², for the two new faces together.", "The slab's two sides differ, so its energy and stress are their means, and any pair of numbers is in the order of the terminations.", "The slab is bare and stoichiometric. A learned potential (PET-OMat) chose its cut.", "The values leave out spin–orbit coupling.", "The remaining notes are on the crystal's structure and ground state.", "The gap in r²SCAN+rVV10 is typically 20 to 30% too narrow, by our tests.", "With spin–orbit coupling a gap in r²SCAN+rVV10 is usually too narrow, so it needn't be nearer the real one than the gap without."], "caution": "Some of these results are doubtful; see the notes after them.", "structure": {"cell": {"a": 7.079, "c": 10.117}, "sites": [["Ga", "8b", 0, 0.2222, 0], ["Te", "4a", 0, 0, 0.5883], ["S", "8b", 0, 0.2579, 0.2248]], "relaxed_in": "r²SCAN+rVV10", "starting_structure": "a calculated one from the Materials Project", "slab": {"atoms": 40, "thickness_A": 23.2, "surface_cell": {"a": 7.08, "b": 7.12, "gamma": 119.8}}}, "values": {"mean_surface_energy_J_per_m2": null, "ionisation_energy_eV": null, "electron_affinity_eV": null}, "ground_state": {"method": "r²SCAN+rVV10", "program": "dft", "energy_above_hull_meV_per_atom": 0, "magnetic_order": "none"}, "notes_on_the_results": {"notes": ["As cut, the slab has an electric field inside, from a polar cut or from charge that passes between its sides, and it wasn't relaxed. Another termination of this face needn't have one. Such a field tilts a slab's levels, and makes its energy depend on its thickness. So its figures are unreliable, and none is given as a value."], "on_the_method": {"known_error": "None applies, since it gives no value."}}, "run_times": {"this_property": ["The learned potential PET-OMat, first guess at the structure, which DFT may not use (10 atoms): 11 s on 4 vCPUs (Intel Xeon).", "The learned potential PET-OMat, screening and relaxations of candidate slabs, 3 runs (at most 128 atoms): from 80 s (1 face) to 9.0 min (12 faces) on 16 vCPUs (AMD EPYC), summing to 12 min.", "r²SCAN+rVV10 single point, 11 runs: from 9 s (10 atoms, 45 k-points) to 3.7 min (80 atoms, 6 k-points, cell with vacuum) on 4 vCPUs, summing to 12 min.", "r²SCAN+rVV10 single point, 13 runs: from 17 s (40 atoms, 9 k-points, cell with vacuum) to 7.8 min (80 atoms, 40 k-points, cell with vacuum) on 16 vCPUs, summing to 27 min.", "r²SCAN+rVV10 single point (60 atoms, 40 k-points, cell with vacuum): 9 s on one H100 GPU.", "r²SCAN+rVV10 relaxation in a fixed cell, 6 runs (cell with vacuum): from 79 s (30 atoms, 9 k-points, 8 steps) to 6.1 min (80 atoms, 18 k-points, 8 steps) on 16 vCPUs (AMD EPYC), summing to 15 min.", "r²SCAN+rVV10 relaxation in a fixed cell (30 atoms, 9 k-points, cell with vacuum, 7 steps): 4 s on one H100 GPU.", "r²SCAN+rVV10 relaxation in a fixed cell (40 atoms, 9 k-points, cell with vacuum, 6 steps): 2.8 min on 4 vCPUs (Intel Xeon 6975P-C).", "r²SCAN+rVV10 single point with band energies, 3 runs (cell with vacuum): from 69 s (40 atoms, 9 k-points, bands at 20 k-points) to 9.1 min (80 atoms, 40 k-points, bands at 17 k-points) on 16 vCPUs (AMD EPYC), summing to 12 min.", "r²SCAN+rVV10 single point with band energies, 2 runs (10 atoms, bands at 1 k-point): 5 s (3×3×3 k-mesh) and 9 s (75 k-points) on 4 vCPUs (AMD EPYC).", "HSE06 single point with band energies (10 atoms, 75 k-points, bands at 2 k-points): 23 s on 16 vCPUs (AMD EPYC).", "HSE06 single point (60 atoms, 6 k-points, cell with vacuum): 60 min on 32 vCPUs (AMD EPYC).", "HSE06 single point, 2 runs (30 atoms, cell with vacuum): 6.1 min (4 k-points) and 9.0 min (9 k-points) on 16 vCPUs (AMD EPYC).", "Together these used 55 vCPU-hours and 13 s of an H100.", "These runs were for 5 cuts of its faces together."]}}